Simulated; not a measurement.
{"formula": "NbON", "space_group": "P2_1/c", "property": "point defect", "of": {"defect": "Nb vacancy"}, "method": {"name": "HSE06 supercell at one k-point, with the atoms held where r²SCAN left them after a search in PBEsol, and corrected for its size", "program": "VASP 6.6.1, with our DFT code for the band gap and the permittivities, and pydefect 0.10.1 for the correction", "known_error": "This sort of defect wasn't checked systematically, but donors' levels deeper than 0.1 eV were 0.3 eV from measured ones on average, and anion vacancies' 0.5 eV."}, "notes": ["Charges from +3 to −5 were calculated, in a supercell of 96 atoms whose images lie 10.4 Å apart. There, at one mean-value k-point, away from Γ, VASP relaxed 87 defect structures with PBEsol, and then, with r²SCAN, the best at each charge that the defect held. A relaxation stops, often at its first step in the second functional, once it is predicted to gain under 4 meV more in the first or 8 meV in the second, and that gain is counted. One that runs out of steps may have up to 50 meV left. The size correction (after Kumagai and Oba) uses a static permittivity of 22 to 40 by axis.", "Only the nearest neighbours are listed, so longer bonds may be left out.", "In such a compound of Nb, HSE06's gap may be too wide as well as too narrow, and the levels' depths err with it.", "The remaining notes are on the crystal's structure and ground state.", "The gap in r²SCAN is typically 20 to 30% too narrow, by our tests."], "caution": "Some of these results are doubtful; see the notes after them.", "values": {"host_band_gap_eV": 2.76, "stable_charges": [3, 1, -5], "transition_levels": [{"charges": "+3/+1", "above_valence_band_eV": 1.33, "below_conduction_band_eV": 1.44}, {"charges": "+1/-5", "above_valence_band_eV": 1.98, "below_conduction_band_eV": 0.79}]}, "structure": {"cell": {"a": 4.982, "b": 5.04, "c": 5.197, "beta": 99.72}, "sites": [["Nb", "4e", 0.2074, 0.0483, 0.2804], ["O", "4e", 0.4394, 0.1782, 0.6503], ["N", "4e", 0.0547, 0.7451, 0.5253]], "relaxed_in": "r²SCAN", "starting_structure": "a measured one from the Crystallography Open Database"}, "ground_state": {"method": "r²SCAN", "program": "our DFT code", "energy_above_hull_meV_per_atom": 0, "magnetic_order": "none"}, "notes_on_the_results": {"notes": ["VASP then ran HSE06 on ten of the defect's structures and on the perfect cell, with the atoms held. Those are the states that were stable in r²SCAN or might become so, and the hybrid hasn't tested any other charge. The valence-band top is the perfect cell's highest level, moved by r²SCAN's step from its k-point to the true top, and the gap of 2.8 eV is HSE06's by our DFT code.", "As the Fermi level rises through the gap, the defect's charge goes from +3 to +1, then −5. (+3/+1) lies 1.33 eV above the valence-band top and 1.44 eV below the conduction-band bottom. It takes more than one electron at once (negative U), and there the charge +2 lies 0.56 eV higher. (+1/−5) lies 1.98 eV above the valence-band top and 0.79 eV below the conduction-band bottom. It takes more than one electron at once (negative U), and there the charge 0 lies 0.31 eV higher, −1 lies 0.27 eV higher, −2 lies 0.12 eV higher, −3 lies 0.38 eV higher and −4 lies 0.30 eV higher.", "Counting from the valence-band top, the study from r²SCAN's energies, in the same gap, has (+3/+1) at 1.30 eV; (+1/−5) at 1.91 eV.", "At a charge of −5, its 3 nearest O (at first 1.99 to 2.17 Å away) move about 0.1 Å outwards, and its 4 nearest N (at first 2.04 to 2.20 Å away) move about 0.15 Å outwards. At a charge of +1, one N atom nearby moves 1.1 Å towards the site, and then has 2 N at 1.27 to 1.30 Å, while one other N atom moves 1.0 Å. At a charge of +3, one N atom nearby moves 1.5 Å towards the site, and then has 2 N at 1.29 to 1.35 Å, while one other N atom moves 1.4 Å towards the site, and 4 atoms have between them formed 3 N–N bonds of 1.29 to 1.35 Å.", "At a charge of −1, HSE06 leaves a force of 0.9 eV/Å, net of any in the perfect cell, on an atom of a localised state that misses being stable by 0.27 eV, so that state might gain up to some tenths of an eV by relaxing.", "At a charge of −3 or above, the vacancy's holes can bond the anions around it in many ways. So further starting structures brought those anions together, or moved one towards the empty site. The most promising new structures, if any, were also relaxed in r²SCAN, and count where it finds them clearly lower. A still lower one isn't ruled out. At a charge of −5 the correction for the cell's size is 2.3 eV. It takes the charge as a point, and hasn't been tested here at so high a charge, so what rests on that state is less sure than usual."]}, "run_times": {"this_property": ["Our DFT code, r²SCAN single point (12 atoms, 80 k-points): 10 s on 4 vCPUs (Intel Xeon Platinum 8488C).", "Our DFT code, HSE06 single point with band energies (12 atoms, 80 k-points, bands at 5 k-points): 65 s on 16 vCPUs (AMD EPYC).", "Our DFT code, r²SCAN single point with band energies (12 atoms, 160 k-points, bands at 4 k-points): 11 s on 4 vCPUs (AMD EPYC).", "Our DFT code, r²SCAN DFPT Γ-point phonons, permittivity and Born charges with their ground state (12 atoms, 120 k-points, further k-points of its own for the field's response): 26 s on 16 vCPUs (AMD EPYC).", "pydefect, finite-size charge corrections, 115 runs: 2 to 4 s each on 4 vCPUs, summing to 4.9 min.", "Its runs, timed or not, include those on the perfect crystal, and the semilocal search for the defect's structures."]}}